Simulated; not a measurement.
{"fragment": "NH", "formula": "HN", "face": "RuAl(110)", "about": "Part of a network of reactions for the thermal atomic layer deposition of RuAl on itself. The slab was cut from the crystal at rev-vdW-DF2's lattice (a = 2.993 Å), and is 6.3 Å thick, with its lowest 50% of atoms held and Al and Ru outermost. In rev-vdW-DF2 its surface energy is 42% above that of the lowest face that was tried, (100), at chemical potentials midway between those of the film's equilibria with its two neighbouring solids. In rev-vdW-DF2's tests of this slab with Cl, CO and an adatom, a finer k-mesh than the energies' moved an energy of adsorption by up to 0.007 eV (0.4%), a wider cell (where the site was the same) by 0.01 eV (0.6%), and more held layers by 0.05 eV (2.7%), where the percentages are of those energies' mean size. The clean slab has no moment in rev-vdW-DF2, but r²SCAN+rVV10 has a magnetic state that is 1 meV an atom lower, which isn't used.", "method": "Plane-wave PAW DFT. rev-vdW-DF2 made the structures and vibrations, from starts that learned potentials proposed, and r²SCAN+rVV10, optB88-vdW and RPBE are single points on those structures. optB88-vdW is close kin to rev-vdW-DF2, so their agreement shows little, and RPBE has no dispersion, so it binds large fragments too weakly. A star marks what is adsorbed. Each fragment is alone in its cell on a clean face, where a film that grows is crowded and rough. Energies are electronic, with no zero-point energy unless they say so. The slab is Al32Ru32, with its lowest 32 atoms held, in a cell of 1.01 nm² by 22.5 Å, with a dipole correction. Its k-mesh is 2×2 shifted for structures and 3×3 for energies, which are extrapolated from a Gaussian smearing of 0.2 eV. Each energy had a search for lower electronic states. rev-vdW-DF2's also tested for a magnet, and the other methods have spin only where it found one. Free molecules and solids were relaxed in rev-vdW-DF2 too, in cells and meshes of their own, and each method has one cutoff for them and the slab. Atoms count as bonded within 1.22 times the sum of their covalent radii plus 0.1 Å, and hollows of different stacking aren't told apart. Wavenumbers are with the slab held still, so by the reduced mass the stretch of a bond to one of its atoms is too low, by up to about half where that atom is much the lighter.", "search": "The learned potential PET-MAD relaxed 32 starts, which were made by docking it at random sites. It then tried 16 changes to the lowest. Another learned potential relaxed 48 more starts. DFT relaxed 2 of the proposed structures.", "known_errors": ["Against 9 binding energies of H, O and small molecules on Ru, Rh and Ir, derived from measurements, the mean absolute error was 0.33 eV (29% of the mean size) in rev-vdW-DF2, 0.49 (43%) in r²SCAN+rVV10, 0.33 (29%) in optB88-vdW and 0.29 (25%) in RPBE. In rev-vdW-DF2, all of them were too strong. RPBE's error is mostly that of NH₃ and two alkanes, which it binds too weakly or not at all. In rev-vdW-DF2, 7 differences between them of over 0.2 eV (0.61 on average) were 25% off, and 100% had the right sign. So rev-vdW-DF2 missed our pass mark (0.2 eV and 25%, with differences under 50% off and 85% right in sign). Trends between faces are barely tested. No measured case had a halogen, a precursor or a large ligand, or was on Mo or a compound.", "A random 75 early fragments were searched again, about three times as hard and from another seed. In rev-vdW-DF2 that found a state over 0.1 eV lower (3% of a mean formation energy) in 6 of them, by at most 0.8 eV. The larger ones among them had had about 50 to 65 starts on PET-MAD, where later ones have 112."], "formation_energy_eV": {"reaction": "NH3(g) → NH* + H2(g)", "rev-vdW-DF2": -0.56, "r²SCAN+rVV10": -0.63, "optB88-vdW": -0.6, "RPBE": -0.01, "range": "0.62 eV, 138% of their mean size (0.07 eV without RPBE)", "signs": "too near zero to tell"}, "in_rev-vdW-DF2": {"bonded": "N to 1 Al and 2 Ru", "bonds_to_the_slab_Å": {"N1–Al(s)": [1.88], "N1–Ru(s)": [2.03, 2.03]}, "own_bonds_Å": {"N1–H2": 1.03}, "bader_charge_e": -0.98, "bader_charges_e": {"N1": -1.36, "H2": 0.38}, "work_function_eV": {"clean": 4.91, "with_it": 4.7}, "d_band_centre_of_the_bonded_atoms_when_clean_eV": -0.83, "largest_move_of_a_slab_atom_Å": 0.2, "wavenumbers_cm-1": "399 411 525 694 727 3368", "poses_and_their_eV_above_it_on_the_structures_mesh": [["N to 1 Al and 2 Ru", 0.0], ["N to 2 Al and 2 Ru", 0.11]], "structure_Å": "N1 0.00 0.00 1.12; H2 -0.14 0.10 2.13; Al(s) 1.26 -0.89 0.05; Ru(s) -1.53 -0.74 0.02; Ru(s) 0.19 1.69 0.02"}, "run_times": ["a search for a fragment's poses with the learned potential PET-MAD (66 atoms): 65 s on 16 vCPUs (AMD EPYC).", "relaxations with a learned potential, and not DFT (66 atoms): 7 s on one shared H100.", "rev-vdW-DF2 relaxation of a slab, 3 runs (64 to 66 atoms): 22 to 98 s each on 16 vCPUs (AMD EPYC, Intel Xeon).", "rev-vdW-DF2 single point on a slab, with a search for lower electronic states, 3 runs (64 to 66 atoms): 40 to 566 s each on 16 vCPUs (Intel Xeon).", "r²SCAN+rVV10 single point on a slab, with a search for lower electronic states, 2 runs (64 to 66 atoms): 60 to 98 s each on 16 vCPUs (AMD EPYC).", "optB88-vdW single point on a slab, with a search for lower electronic states, 2 runs (64 to 66 atoms): 49 to 61 s each on 16 vCPUs (AMD EPYC, Intel Xeon).", "RPBE single point on a slab, with a search for lower electronic states, 2 runs (64 to 66 atoms): 22 s each on 16 vCPUs (AMD EPYC, Intel Xeon).", "rev-vdW-DF2 force constants of an adsorbate by finite differences in the DFT code (66 atoms): 142 s on 16 vCPUs (Intel Xeon)."]}